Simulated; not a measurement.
{"formula": "SrNb2O6", "space_group": "P-31m", "property": "spin–orbit splittings at the band edges", "method": {"name": "r²SCAN with spin–orbit coupling", "program": "dft", "known_error": "In our tests on 11 semiconductors with no atom heavier than tellurium, r²SCAN's split-off energies were typically 5% under the measured ones (in Carrier and Wei, arXiv:cond-mat/0403409), while its gaps are usually too narrow, and its spin splittings have had only one test against measurement (Sakano et al., arXiv:1205.3005)."}, "notes": ["The bands, and so the gap, were made self-consistent with spin–orbit coupling, with no atom moved.", "The crystal has an inversion, which with time reversal keeps every level twofold, so no band's spins are split.", "The remaining notes are on the crystal's structure and ground state.", "In a wide-gap oxide of Ti, V, Nb, Ta, Mo or W, the gap in r²SCAN is typically 0 to 15% below the measured edge of absorption, by our tests."], "structure": {"cell": {"a": 5.314, "c": 5.299}, "sites": [["Sr", "1a", 0, 0, 0], ["Nb", "2d", "1/3", "2/3", 0.5], ["O", "6k", 0.3817, 0, 0.293]], "relaxed_in": "r²SCAN", "starting_structure": "a calculated one from the Alexandria database"}, "values": {"r²SCAN_gap_without_the_coupling_eV": 4.22, "r²SCAN_gap_with_the_coupling_eV": 4.21, "valence_top_at": "Γ", "conduction_bottom_at": "M", "valence_spin_splitting_meV": 0, "valence_spin_splitting_coefficient_α_eV_Å": 0, "conduction_spin_splitting_meV": 0, "conduction_spin_splitting_coefficient_α_eV_Å": 0}, "measured": ["Measured on SrNb2O6 (P21/c): band gap 4.18 eV (powder, UV-vis diffuse reflectance absorption edge)."], "ground_state": {"method": "r²SCAN", "program": "dft", "energy_above_hull_meV_per_atom": 34, "magnetic_order": "none"}, "notes_on_the_results": {"notes": ["Without the coupling, the conduction edge at M has three levels within 210 meV. With it, the second pair of levels there lies 171 meV higher than the first, and the third 213 meV higher. The closest fit to one threefold level has a split-off energy of 20 meV. That doesn't count as a value, since unrelated levels can fit so small an energy by chance.", "Without the coupling, the valence edge isn't a threefold level that lies clear of the other bands, so it gets no split-off energy.", "The remaining notes are on the crystal's structure and ground state.", "The crystal lies 34 meV per atom above another structure of this formula, a measured one (COD 1530911) in space group P2_1/c."]}, "run_times": {"this_property": ["r²SCAN+SOC single point with band energies (9 atoms, 81 k-points, with a search for the band edges over many further k-points): 6 s on 16 vCPUs (AMD EPYC)."]}}